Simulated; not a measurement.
{"formula": "CuTeF6", "space_group": "P-1", "property": "a calculation that gave no result", "of": {"calculation": "magnetocrystalline anisotropy", "settings": {"functional": "r2SCAN", "self-consistent": false}}, "method": {"name": "magnetocrystalline anisotropy, for the crystal as relaxed in r²SCAN+U (U = 3 eV on Cu)", "program": "dft"}, "notes": ["The remaining notes are on the crystal's structure and ground state.", "In our tests on five chlorides and bromides, the gap in r²SCAN with a U was up to 1.5 eV too narrow. We have tested no fluoride, whose gap may be several eV too narrow.", "r²SCAN+U can choose the wrong magnetic order, or give one to a crystal that really has none.", "With a U, an order of the d orbitals can distort a crystal far more than it really does."], "structure": {"cell": {"a": 5.148, "b": 5.26, "c": 5.567, "alpha": 63.21, "beta": 64.65, "gamma": 60.94}, "sites": [["Cu", "1a", 0, 0, 0], ["Te", "1h", 0.5, 0.5, 0.5], ["F", "2i", 0.1182, 0.3804, 0.7508], ["F", "2i", 0.2352, 0.8931, 0.2405], ["F", "2i", 0.3893, 0.7528, 0.7479]], "relaxed_in": "r²SCAN+U (U = 3 eV on Cu)", "starting_structure": "a calculated one from the Open Quantum Materials Database"}, "ground_state": {"method": "r²SCAN+U", "program": "dft", "energy_above_hull_meV_per_atom": 119, "magnetic_order": "antiferromagnetic"}, "notes_on_the_results": {"notes": ["The anisotropy is not settled, since second variation couldn't be solved, and self-consistent runs alone aren't made for an order of so low a symmetry. The finest k-mesh has 75 points, with a smearing of 0.05 eV.", "The remaining notes are on the crystal's structure and ground state.", "The crystal's relaxation began in space group R-3 with 8 atoms in the primitive cell, and didn't keep that symmetry."]}, "run_times": {"this_calculation": ["r²SCAN single point with force-theorem magnetic anisotropy, stopped by an error (16 atoms, 60 k-points, spin-polarised): 36 s on 16 vCPUs (Intel Xeon).", "r²SCAN single point, 2 runs (16 atoms, spin-polarised): 17 s (60 k-points) and 17 s (75 k-points) on 16 vCPUs (Intel Xeon).", "pymatgen, Ewald sums of magnetic dipoles: 2 s on 4 vCPUs (Intel Xeon).", "Together these used 19 vCPU-minutes."]}}